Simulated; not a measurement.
{"material": "ScAs on Ge(111)", "family": "metallic compounds on silicon and germanium", "design": {"semiconductor": "Ge", "face": "(111)", "contact": "ScAs"}, "name": "ScAs on Ge(111)", "semiconductor": "Ge", "semiconductor_face": "(111)", "contact": "ScAs", "contact_structure": "rock salt", "contact_space_group": "Fm-3m", "spin": "none, so any magnetic order is left out", "terminating_element": null, "segregated_element": null, "method": "Periodic cells of alternating semiconductor and contact, each with two interfaces and its own orientation of the contact, which takes the strain. The learned potential PET-MAD chose each cell's endings and arrangement. Our DFT code then relaxed all but the semiconductor's middle in r²SCAN (PAW, 480 eV). A barrier joins r²SCAN's Fermi level to the bulk's HSE06 band edges through the electrostatic potential in that middle, with spin–orbit coupling in the valence edge. It and the interface energy are means of the cell's two interfaces. The interface energy is against the bulk semiconductor and the strained contact, whose strain energy is the learned potential's, at the chemical potentials given, and against the pure element for any added atoms. A relaxation has settled once its forces are under 0.12 eV/Å and the next step promises under 0.03 eV, or once they are under 0.35 eV/Å and two steps have gained under 0.03 eV.", "check_against_measurements": {"summary": "This method failed its comparison with measurements on such contacts. Against published barriers of 12 compound contacts on Si and Ge, half of them sputtered nitrides and most with one reading, it was 0.30 eV off (root mean square). The difference between two contacts was 0.36 eV off, which is worse than the 0.26 eV of predicting none, and had the right sign in only 7 of 18 pairs that differ by 0.2 eV or more. Three of the nitrides, including the worst miss, had an amorphous layer at the interface, which the calculation lacks, but it fails without them too. SiGe and interface energies are unchecked. So these values are this method's, and aren't known to be a real contact's.", "properties": {}}, "known_limit": "In the comparison with measurements, six of the seven contacts on Ge whose electron barriers were calculated under 0.35 eV measure 0.49 to 0.60 eV. So a low calculated electron barrier on Ge, or a high one for holes, is probably not a real contact's.", "notes": ["arsenic's chemical potential is against its layers as r²SCAN relaxed them, which lie much further apart than in grey arsenic", "every interface is clean and at 0 K; the search lets the outer 3 to 4 Å of each crystal mix, which for a reactive metal can take up most or all of the contact, as that may be only 11 Å thick", "the search is short and can miss the lowest arrangement, and the barriers have no image lowering or band bending", "the k-mesh is shifted to leave out the zone's centre, so states at a band's very edge aren't sampled; a negative barrier means that the Fermi level lies in the band, and its size is rough", "VASP supplied the band edges' small steps from the k-mesh to the true extrema, and the spin–orbit shift"], "caution": "Some of these results are doubtful; see the notes after them.", "electron_barrier_eV": 0.08, "hole_barrier_eV": 0.57, "hse06_band_gap_eV": 0.65, "interface_energy_J_per_m2": 0.37, "values_are": "means over the cells", "cells_without_a_result": 0, "barrier_standard_error_eV": 0.1, "barrier_standard_error_is": "from the 0.14 eV by which such a contact's cells usually scatter", "chemical_potentials_against_the_elements_eV": {"Ge": 0.0, "Sc": -1.61, "As": -1.61}, "cells": [{"contact_face": "(111)", "contact_strains_percent": [3.7, 3.7], "area_angstrom2": 41.8, "formula": "As12Ge48Sc15", "electron_barrier_eV": 0.0, "hole_barrier_eV": 0.65, "interface_energy_J_per_m2": 0.24, "k_mesh": [4, 4, 1], "largest_force_eV_per_angstrom": 0.038, "relaxation_settled": true, "thickest_mixed_layer_angstrom": 0.0, "contact_atoms": 27, "contact_atoms_over_3.6_angstrom_from_the_semiconductors": 21, "structure_from_the_learned_potential": {"lattice_angstrom": [[0.0, 6.951, 0.0], [-6.02, -3.476, 0.0], [-0.02, -2.314, 40.007]], "species": ["Sc", "Sc", "Sc", "As", "As", "As", "Sc", "Sc", "Sc", "Ge", "Ge", "Ge", "Ge", "Ge", "Ge", "Ge", "Ge", "Ge", "Ge", "Ge", "Ge", "Ge", "Ge", "Ge", "Ge", "Ge", "Ge", "Ge", "Ge", "Ge", "Ge", "Ge", "Ge", "Ge", "Ge", "Ge", "Ge", "Ge", "Ge", "Ge", "Ge", "Ge", "Ge", "Ge", "Ge", "Ge", "Ge", "Ge", "Ge", "Ge", "Ge", "Ge", "Ge", "Ge", "Ge", "Ge", "Ge", "Sc", "Sc", "Sc", "As", "As", "As", "Sc", "Sc", "Sc", "As", "As", "As", "Sc", "Sc", "Sc", "As", "As", "As"], "cartesian_positions_angstrom": [[-4.0, 2.313, -16.941], [-6.007, -1.163, -16.941], [-1.993, 5.788, -16.941], [-6.008, 1.156, -15.35], [-4.002, 4.631, -15.35], [-1.995, 1.156, -15.349], [-4.001, -0.004, -13.92], [-6.008, 3.472, -13.92], [-1.994, 3.472, -13.92], [-4.001, 2.317, -12.078], [-1.995, 5.792, -12.077], [-6.008, -1.159, -12.077], [-6.008, 3.477, -11.059], [-4.001, 0.002, -11.059], [-1.994, 3.477, -11.059], [-6.014, 3.474, -8.608], [-4.006, -0.002, -8.608], [-1.999, 3.474, -8.608], [-6.013, 1.157, -7.793], [-4.007, 4.632, -7.792], [-2.001, 1.157, -7.792], [-2.007, 1.158, -5.325], [-4.013, -2.317, -5.325], [0.0, 4.634, -5.325], [0.0, 2.317, -4.506], [-2.007, 5.793, -4.506], [-4.013, 2.317, -4.506], [0.0, 2.317, -2.048], [-2.007, -1.158, -2.048], [-4.013, 2.317, -2.048], [-4.013, 0.0, -1.229], [0.0, 6.951, -1.229], [-2.007, 3.476, -1.229], [-4.013, 0.0, 1.229], [0.0, 0.0, 1.229], [-2.007, 3.476, 1.229], [-2.007, 1.158, 2.048], [-4.013, 4.634, 2.048], [0.0, 4.634, 2.048], [-2.007, 1.158, 4.506], [-4.013, -2.317, 4.506], [0.0, 4.634, 4.506], [0.0, 2.317, 5.325], [-2.007, 5.793, 5.325], [-4.013, 2.317, 5.325], [-2.011, 5.792, 7.792], [-4.018, 2.316, 7.793], [-6.026, -1.159, 7.792], [-4.019, -0.001, 8.607], [-6.026, 3.475, 8.607], [-2.013, 3.476, 8.607], [-4.027, 0.003, 11.06], [-0.014, 0.003, 11.06], [-2.021, 3.479, 11.06], [-2.022, 1.16, 12.073], [-4.029, -2.316, 12.073], [-0.015, 4.636, 12.073], [-4.026, -0.004, 13.92], [-0.012, 6.947, 13.92], [-2.019, 3.471, 13.92], [-4.025, 2.316, 15.348], [-2.018, 5.791, 15.348], [-0.012, 2.316, 15.348], [-6.029, 1.156, 16.937], [-2.016, 1.156, 16.937], [-4.022, 4.632, 16.937], [-4.023, -0.001, 18.456], [-6.029, 3.475, 18.456], [-2.016, 3.475, 18.456], [-2.014, 5.79, 20.002], [-4.02, 2.315, 20.002], [-6.027, -1.161, 20.002], [-6.028, 1.158, 21.552], [-2.015, 1.158, 21.552], [-4.022, 4.634, 21.552]]}, "structure_relaxed_in_r2scan": {"lattice_angstrom": [[0.0, 6.951, 0.0], [-6.02, -3.476, 0.0], [0.005, -2.329, 39.894]], "species": ["Sc", "Sc", "Sc", "As", "As", "As", "Sc", "Sc", "Sc", "Ge", "Ge", "Ge", "Ge", "Ge", "Ge", "Ge", "Ge", "Ge", "Ge", "Ge", "Ge", "Ge", "Ge", "Ge", "Ge", "Ge", "Ge", "Ge", "Ge", "Ge", "Ge", "Ge", "Ge", "Ge", "Ge", "Ge", "Ge", "Ge", "Ge", "Ge", "Ge", "Ge", "Ge", "Ge", "Ge", "Ge", "Ge", "Ge", "Ge", "Ge", "Ge", "Ge", "Ge", "Ge", "Ge", "Ge", "Ge", "Sc", "Sc", "Sc", "As", "As", "As", "Sc", "Sc", "Sc", "As", "As", "As", "Sc", "Sc", "Sc", "As", "As", "As"], "cartesian_positions_angstrom": [[-4.005, 2.315, -16.924], [-6.011, -1.16, -16.924], [-1.998, 5.791, -16.924], [-6.007, 1.155, -15.322], [-4.0, 4.63, -15.322], [-1.994, 1.155, -15.322], [-3.994, -0.008, -13.956], [-6.0, 3.468, -13.956], [-1.987, 3.468, -13.956], [-4.004, 2.315, -12.046], [-1.998, 5.79, -12.046], [-6.011, -1.161, -12.046], [-6.002, 3.468, -11.042], [-3.995, -0.007, -11.042], [-1.988, 3.468, -11.042], [-6.021, 3.478, -8.596], [-4.015, 0.002, -8.596], [-2.008, 3.478, -8.596], [-6.012, 1.155, -7.787], [-4.005, 4.631, -7.787], [-1.998, 1.155, -7.787], [-2.007, 1.158, -5.325], [-4.013, -2.317, -5.325], [0.0, 4.634, -5.325], [0.0, 2.317, -4.506], [-2.007, 5.793, -4.506], [-4.013, 2.317, -4.506], [0.0, 2.317, -2.048], [-2.007, -1.158, -2.048], [-4.013, 2.317, -2.048], [-4.013, 0.0, -1.229], [0.0, 6.951, -1.229], [-2.007, 3.476, -1.229], [-4.013, 0.0, 1.229], [0.0, 0.0, 1.229], [-2.007, 3.476, 1.229], [-2.007, 1.158, 2.048], [-4.013, 4.634, 2.048], [0.0, 4.634, 2.048], [-2.007, 1.158, 4.506], [-4.013, -2.317, 4.506], [0.0, 4.634, 4.506], [0.0, 2.317, 5.325], [-2.007, 5.793, 5.325], [-4.013, 2.317, 5.325], [-2.015, 5.795, 7.79], [-4.022, 2.32, 7.79], [-6.029, -1.156, 7.79], [-4.012, -0.003, 8.601], [-6.019, 3.472, 8.601], [-2.006, 3.472, 8.601], [-4.034, 0.008, 11.05], [-0.02, 0.008, 11.05], [-2.027, 3.483, 11.05], [-2.018, 1.16, 12.055], [-4.025, -2.315, 12.055], [-0.012, 4.636, 12.055], [-4.036, 0.006, 13.969], [-0.023, 6.958, 13.969], [-2.03, 3.482, 13.969], [-4.03, 2.32, 15.339], [-2.023, 5.796, 15.338], [-0.016, 2.32, 15.338], [-6.034, 1.16, 16.944], [-2.021, 1.16, 16.944], [-4.027, 4.636, 16.944], [-4.022, -0.001, 18.425], [-6.029, 3.474, 18.425], [-2.016, 3.474, 18.425], [-2.008, 5.787, 19.96], [-4.015, 2.312, 19.96], [-6.022, -1.164, 19.96], [-6.013, 1.148, 21.495], [-2.0, 1.148, 21.495], [-4.007, 4.624, 21.495]]}}, {"contact_face": "(111)", "contact_strains_percent": [3.7, 3.7], "area_angstrom2": 41.8, "formula": "As12Ge48Sc15", "electron_barrier_eV": 0.17, "hole_barrier_eV": 0.48, "interface_energy_J_per_m2": 0.51, "k_mesh": [4, 4, 1], "largest_force_eV_per_angstrom": 0.043, "relaxation_settled": true, "thickest_mixed_layer_angstrom": 0.0, "contact_atoms": 27, "contact_atoms_over_3.6_angstrom_from_the_semiconductors": 21, "structure_from_the_learned_potential": {"lattice_angstrom": [[0.0, 6.951, 0.0], [-6.02, -3.476, 0.0], [-2.035, -3.489, 39.922]], "species": ["Sc", "Sc", "Sc", "As", "As", "As", "Sc", "Sc", "Sc", "Ge", "Ge", "Ge", "Ge", "Ge", "Ge", "Ge", "Ge", "Ge", "Ge", "Ge", "Ge", "Ge", "Ge", "Ge", "Ge", "Ge", "Ge", "Ge", "Ge", "Ge", "Ge", "Ge", "Ge", "Ge", "Ge", "Ge", "Ge", "Ge", "Ge", "Ge", "Ge", "Ge", "Ge", "Ge", "Ge", "Ge", "Ge", "Ge", "Ge", "Ge", "Ge", "Ge", "Ge", "Ge", "Ge", "Ge", "Ge", "Sc", "Sc", "Sc", "As", "As", "As", "Sc", "Sc", "Sc", "As", "As", "As", "Sc", "Sc", "Sc", "As", "As", "As"], "cartesian_positions_angstrom": [[0.009, 2.31, -16.899], [-1.998, 5.786, -16.899], [-4.005, 2.31, -16.899], [0.006, 6.943, -15.29], [-2.001, 3.467, -15.29], [-4.007, -0.008, -15.29], [-4.008, 4.625, -13.877], [0.005, 4.625, -13.877], [-2.001, 1.149, -13.876], [-1.999, 5.788, -12.068], [-6.012, -1.163, -12.068], [-4.006, 2.312, -12.068], [-1.998, 3.472, -11.093], [-4.005, -0.004, -11.093], [0.008, 6.948, -11.093], [-6.015, 3.472, -8.614], [-2.001, 3.472, -8.614], [-4.008, -0.004, -8.614], [-6.015, 1.155, -7.794], [-4.008, 4.63, -7.794], [-2.002, 1.155, -7.794], [-2.007, 1.158, -5.325], [-4.013, -2.317, -5.325], [0.0, 4.634, -5.325], [0.0, 2.317, -4.506], [-2.007, 5.793, -4.506], [-4.013, 2.317, -4.506], [0.0, 2.317, -2.048], [-2.007, -1.158, -2.048], [-4.013, 2.317, -2.048], [-4.013, 0.0, -1.229], [0.0, 6.951, -1.229], [-2.007, 3.476, -1.229], [-4.013, 0.0, 1.229], [0.0, 0.0, 1.229], [-2.007, 3.476, 1.229], [-2.007, 1.158, 2.048], [-4.013, 4.634, 2.048], [0.0, 4.634, 2.048], [-2.007, 1.158, 4.506], [-4.013, -2.317, 4.506], [0.0, 4.634, 4.506], [0.0, 2.317, 5.325], [-2.007, 5.793, 5.325], [-4.013, 2.317, 5.325], [-2.013, 5.792, 7.793], [-6.026, -1.158, 7.793], [-4.019, 2.317, 7.793], [-6.027, 3.476, 8.613], [-4.019, -0.0, 8.613], [-2.013, 3.475, 8.613], [-0.013, 6.948, 11.093], [-2.019, 3.472, 11.093], [-4.026, -0.003, 11.093], [-2.021, 1.155, 12.07], [-4.028, 4.63, 12.07], [-0.014, 4.63, 12.07], [-2.027, 5.78, 13.88], [-4.033, 2.304, 13.882], [-0.02, 2.304, 13.882], [-4.032, -0.014, 15.3], [-0.019, 6.938, 15.3], [-2.026, 3.462, 15.3], [-4.031, 4.618, 16.902], [-2.024, 1.142, 16.902], [-0.017, 4.618, 16.902], [-2.026, 5.776, 18.416], [-0.019, 2.3, 18.416], [-4.032, 2.3, 18.416], [-0.017, 6.932, 19.963], [-4.031, -0.019, 19.964], [-2.024, 3.456, 19.963], [-4.033, 4.614, 21.516], [-2.027, 1.139, 21.516], [-0.02, 4.614, 21.516]]}, "structure_relaxed_in_r2scan": {"lattice_angstrom": [[0.0, 6.951, 0.0], [-6.02, -3.476, 0.0], [-2.063, -3.467, 39.902]], "species": ["Sc", "Sc", "Sc", "As", "As", "As", "Sc", "Sc", "Sc", "Ge", "Ge", "Ge", "Ge", "Ge", "Ge", "Ge", "Ge", "Ge", "Ge", "Ge", "Ge", "Ge", "Ge", "Ge", "Ge", "Ge", "Ge", "Ge", "Ge", "Ge", "Ge", "Ge", "Ge", "Ge", "Ge", "Ge", "Ge", "Ge", "Ge", "Ge", "Ge", "Ge", "Ge", "Ge", "Ge", "Ge", "Ge", "Ge", "Ge", "Ge", "Ge", "Ge", "Ge", "Ge", "Ge", "Ge", "Ge", "Sc", "Sc", "Sc", "As", "As", "As", "Sc", "Sc", "Sc", "As", "As", "As", "Sc", "Sc", "Sc", "As", "As", "As"], "cartesian_positions_angstrom": [[0.019, 2.303, -16.943], [-1.988, 5.779, -16.943], [-3.994, 2.303, -16.943], [0.015, 6.94, -15.327], [-1.992, 3.464, -15.327], [-3.998, -0.011, -15.327], [-3.998, 4.623, -13.961], [0.016, 4.622, -13.961], [-1.991, 1.147, -13.961], [-2.008, 5.79, -12.056], [-6.022, -1.161, -12.056], [-4.015, 2.315, -12.056], [-2.002, 3.47, -11.07], [-4.009, -0.005, -11.07], [0.004, 6.946, -11.07], [-6.028, 3.478, -8.595], [-2.014, 3.478, -8.595], [-4.021, 0.002, -8.595], [-6.018, 1.155, -7.785], [-4.011, 4.631, -7.785], [-2.005, 1.155, -7.785], [-2.007, 1.158, -5.325], [-4.013, -2.317, -5.325], [0.0, 4.634, -5.325], [0.0, 2.317, -4.506], [-2.007, 5.793, -4.506], [-4.013, 2.317, -4.506], [0.0, 2.317, -2.048], [-2.007, -1.158, -2.048], [-4.013, 2.317, -2.048], [-4.013, 0.0, -1.229], [0.0, 6.951, -1.229], [-2.007, 3.476, -1.229], [-4.013, 0.0, 1.229], [0.0, 0.0, 1.229], [-2.007, 3.476, 1.229], [-2.007, 1.158, 2.048], [-4.013, 4.634, 2.048], [0.0, 4.634, 2.048], [-2.007, 1.158, 4.506], [-4.013, -2.317, 4.506], [0.0, 4.634, 4.506], [0.0, 2.317, 5.325], [-2.007, 5.793, 5.325], [-4.013, 2.317, 5.325], [-2.01, 5.79, 7.785], [-6.023, -1.161, 7.785], [-4.016, 2.314, 7.785], [-6.013, 3.466, 8.594], [-4.006, -0.009, 8.594], [-2.0, 3.466, 8.594], [-0.006, 6.942, 11.07], [-2.012, 3.466, 11.07], [-4.019, -0.009, 11.07], [-2.007, 1.145, 12.055], [-4.014, 4.62, 12.055], [-0.0, 4.62, 12.055], [-2.024, 5.78, 13.963], [-4.03, 2.304, 13.963], [-0.017, 2.304, 13.963], [-4.029, -0.014, 15.329], [-0.016, 6.938, 15.329], [-2.022, 3.462, 15.329], [-4.032, 4.62, 16.945], [-2.025, 1.145, 16.945], [-0.018, 4.62, 16.945], [-2.027, 5.78, 18.417], [-0.021, 2.304, 18.417], [-4.034, 2.304, 18.417], [-0.026, 6.94, 19.952], [-4.039, -0.011, 19.952], [-2.032, 3.465, 19.952], [-4.045, 4.626, 21.488], [-2.038, 1.151, 21.488], [-0.032, 4.626, 21.488]]}}], "notes_on_the_results": {"notes": ["the chemical potentials given are in the middle of the range that the two crystals allow; the search could add or remove atoms at those, as if from a reservoir, and the interface energy includes what that gained; had the two crystals been their only source, with pure elements left over, the same cells would give about 1.3 J/m², or less if those elements reacted in turn", "at electron barriers under 0.28 eV the Fermi level is inside r²SCAN's own conduction band, whose electrons may hold the barrier up"]}, "run_times": ["structure search with the learned potential PET-MAD, 3 runs (75 to 175 atoms): 292 to 468 s each on 16 vCPUs (Intel Xeon).", "r²SCAN relaxation in our DFT code, 2 runs (75 atoms): 62 to 65 s each on 16 vCPUs (AMD EPYC).", "r²SCAN single point in our DFT code (75 atoms): 190 s on 16 vCPUs (AMD EPYC).", "r²SCAN single point in our DFT code (75 atoms): 59 s on 16 vCPUs (AMD EPYC)."]}